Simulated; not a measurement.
{"formula": "Sr2Pa2O5Se2", "space_group": "I4/mmm", "property": "spin–orbit splittings at the band edges", "method": {"name": "r²SCAN with spin–orbit coupling", "program": "dft", "known_error": "In our tests on 11 semiconductors with no atom heavier than tellurium, r²SCAN's split-off energies were typically 5% under the measured ones (in Carrier and Wei, arXiv:cond-mat/0403409), while its gaps are usually too narrow, and its spin splittings have had only one test against measurement (Sakano et al., arXiv:1205.3005)."}, "notes": ["The bands, and so the gap, were made self-consistent with spin–orbit coupling, with no atom moved.", "The crystal has an inversion, which with time reversal keeps every level twofold, so no band's spins are split.", "Coordinates of k are in the reciprocal axes of the conventional cell.", "The remaining notes are on the crystal's structure and ground state.", "Few compounds of Pa have been made, so a missing competing phase is likelier than usual.", "Where empty 5f levels set the gap, that in r²SCAN can be far narrower than a hybrid functional's, and we haven't tested it against measurement.", "With spin–orbit coupling a gap in r²SCAN is usually too narrow, so it needn't be nearer the real one than the gap without."], "values": {"r²SCAN_gap_without_the_coupling_eV": 2.0, "r²SCAN_gap_with_the_coupling_eV": 1.73, "valence_top_at": "Γ", "conduction_bottom_at": "zone-boundary point k = (0.5, 0.5, 0)", "valence_spin_splitting_meV": 0, "valence_spin_splitting_coefficient_α_eV_Å": 0, "conduction_spin_splitting_meV": 0, "conduction_spin_splitting_coefficient_α_eV_Å": 0}, "structure": {"cell": {"a": 4.303, "c": 25.338}, "sites": [["Sr", "4e", 0, 0, 0.3255], ["Pa", "4e", 0, 0, 0.0834], ["O", "2a", 0, 0, 0], ["O", "8g", 0, 0.5, 0.097], ["Se", "4e", 0, 0, 0.1983]], "relaxed_in": "r²SCAN", "starting_structure": "a calculated one from the Alexandria database"}, "ground_state": {"method": "r²SCAN", "program": "dft", "energy_above_hull_meV_per_atom": 58, "magnetic_order": "none"}, "notes_on_the_results": {"notes": ["Without the coupling, the conduction edge at the zone-boundary point k = (0.5, 0.5, 0) has three levels within 285 meV. With it, the second pair of levels there lies 137 meV higher than the first, and the third 410 meV higher. The closest fit to one threefold level has a split-off energy of 269 meV, with the reverse of the coupling's sign in p orbitals. That doesn't count as a value, since they may be unrelated f levels of Pa.", "Without the coupling, the valence edge isn't a threefold level that lies clear of the other bands, so it gets no split-off energy."]}, "run_times": {"this_property": ["r²SCAN+SOC single point with band energies (11 atoms, 49 k-points, with a search for the band edges over many further k-points): 8 s on 16 vCPUs (AMD EPYC)."]}}